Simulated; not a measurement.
{"formula": "K2ScPuTe4", "space_group": "P2/m", "property": "effective masses", "method": {"name": "r²SCAN+rVV10 without spin–orbit coupling or phonons, as the bare bands' conductivity masses, averaged over each edge's carriers at 300 K", "program": "The DFT code and BoltzTraP2 26.3.1", "known_error": "We have no test on magnets or on bands as narrow as its electrons', whose masses depend strongly on the functional, and whose real carriers often hop as small polarons."}, "notes": ["A carrier's mass is the harmonic mean over directions.", "The distance to the next band is the least at one k-point, among the states within 0.1 eV of the edge.", "The moments are held in their order, which a real crystal may have lost at 300 K. Another order, even of nearly the same energy, can halve or double a heavy mass.", "Values are capped at 50 mₑ. A heavier mass is only rough, and the interpolation's noise can make it far too light.", "In reality an actinide's 5f bands are much changed by spin–orbit coupling and by correlation, which are left out, so the figures for any edge that is made of them are only a rough guide.", "The remaining notes are on the crystal's structure and ground state.", "A partly filled 5f shell has several states in r²SCAN, and a calculation can end in one that is up to 0.1 eV per atom above the lowest, with another gap and another ranking of the magnetic orders.", "With moments on an open 5f shell, the gap in r²SCAN+rVV10 was typically one to two thirds of HSE06's in our tests, both without spin–orbit coupling, which may narrow them.", "r²SCAN+rVV10 can choose the wrong magnetic order, or give one to a crystal that really has none."], "caution": "Some of these results are doubtful; see the notes after them.", "structure": {"cell": {"a": 7.733, "b": 4.414, "c": 8.44, "beta": 107.48}, "sites": [["K", "1a", 0, 0, 0], ["K", "1e", 0.5, 0.5, 0], ["Sc", "1f", 0, 0.5, 0.5], ["Pu", "1g", 0.5, 0, 0.5], ["Te", "2m", 0.2201, 0, 0.7033], ["Te", "2n", 0.2471, 0.5, 0.2897]], "relaxed_in": "r²SCAN+rVV10", "starting_structure": "a calculated one from the Alexandria database"}, "values": {"electron_mass_mₑ": 8.8, "electron_masses_by_direction_mₑ": {"along b": 4.3, "along a": 9.9, "normal to the ab plane": "over 50"}, "electron_density_of_states_mass_mₑ": 8.6, "effective_density_of_conduction_states_at_300_K_per_cm3": 6.3e+20, "distance_to_the_next_conduction_band_of_its_spin_eV": 0.0, "hole_mass_mₑ": 0.78, "hole_masses_by_direction_mₑ": {"at 2° from a": 0.34, "along b": 1.4, "at 2° from the normal to the ab plane": 4.5}, "hole_density_of_states_mass_mₑ": 0.96, "effective_density_of_valence_states_at_300_K_per_cm3": 2.4e+19, "distance_to_the_next_valence_band_of_its_spin_eV": 0.17}, "ground_state": {"method": "r²SCAN+rVV10", "program": "dft", "energy_above_hull_meV_per_atom": 12, "magnetic_order": "antiferromagnetic"}, "notes_on_the_results": {"notes": ["Electrons: 4.35 mₑ along b, 9.91 along a and 110 normal to the ab plane, with a harmonic mean of 8.82. Their density-of-states mass, with all bands and valleys, is 8.56 mₑ. At the edge's own wavevector, the next band of its spin lies 0.08 eV higher. Among the states within 0.1 eV of the edge, that vertical distance falls to zero.", "HSE06 puts a band edge in another valley, so the masses may differ from these.", "The gap of these bands, 0.70 eV, is well under HSE06's, 1.68, so their edges may be other states than the real ones, or have other shapes.", "The magnetic cell is twice as large as the crystal's primitive cell. That folds the bands, so the next band can be the same one, brought from another wavevector.", "The remaining notes are on the crystal's structure and ground state.", "The ground state's moments on plutonium are the spins alone, without the orbital moments that spin–orbit coupling brings. The real moments on plutonium, and their order, may be quite different, or they may vanish."]}, "run_times": {"this_property": ["r²SCAN+rVV10 single point with band energies, 6 runs (16 atoms, 72 k-points, spin-polarised): from 76 s (bands at 26 k-points) to 11 min (bands at 320 k-points) on 16 vCPUs, summing to 32 min.", "BoltzTraP2, band interpolation and Boltzmann transport (16 atoms, 14 bands, 420 irreducible k-points): 20 s on 4 vCPUs (AMD EPYC).", "Together these used 8.5 vCPU-hours."]}}